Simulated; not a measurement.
{"what": "Modifying a surface, as before an etch: added HF, on GaN(10-10), with one F on each top Ga and one H on each top N", "coverage": "8 HF molecules in the cell, which is 8.1 per nm², or 4/3 for each (1×1) cell of the unreconstructed face", "series": "The coverage changes, through 1, 2, 4, 6 and 8 in the cell.", "method": "Plane-wave PAW DFT in our DFT code, with a smooth cutoff centred on 570 eV, a Γ-centred 2×2 mesh, a dipole correction, and Gaussian smearing of 0.02 eV, extrapolated to zero. Slabs and gases were relaxed in r²SCAN+rVV10. RPBE, rev-vdW-DF2 and HSE06 are single points on the r²SCAN+rVV10 structures and lattice, and of those only rev-vdW-DF2 has dispersion. The cell keeps the untreated lattice, so a modified layer can be strained. Energies have no zero-point, thermal or spin–orbit terms, and none is a barrier. Each slab's energy had a search for lower electronic states, spin-polarised ones included (a lighter one in HSE06). Each gas is the lowest of a few shapes, in each functional's own lowest spin, which needn't be the measured ground state.", "starting_surface": "Ga₄₈F₁₂H₁₂N₄₈, over 98.6 Å². The slab was cut from the bulk crystal, with 4 bilayers and the same ending on its back. That and the lowest 2 bilayers are held. The best arrangements from annealing with the learned potential PET-MAD-S were at most 0.01 eV lower in DFT.", "search": "Basin hopping with short anneals, on the learned potentials PET-MAD-XS and PET-MAD-S (1.6), which have no spin, tried 16,353 structures, with the added atoms on the surface, in its bonds and beneath it. From the lowest, 200 more were tried on another learned potential. The lowest structures on like materials, at a lower coverage (repeated at other sites) and at a neighbouring coverage (after a further search) were also tried here, first on a learned potential. The structure shown was missed by this coverage's own search, and made from the lowest on a material with other elements of the same groups. The surface's own atoms could move, but none was added or lost. A structure didn't count if a molecule had come off (but for a hydride that hydrogen bonds hold), if two like added atoms had bonded, if one lay among the held atoms, or if it stood over 6 Å above the starting top. DFT calculated 21 of them and relaxed 16, with PET-MAD-S choosing the optimiser's steps. The lowest in this cell needn't be the real surface's form, nor one that it can reach.", "known_errors": "This surface's values haven't been checked against measurements. On elemental metals, r²SCAN+rVV10 overbound 14 measured adatoms by a mean 12% of their bonds (0.41 eV), and RPBE erred by 5%. Against nine measured enthalpies of reactions among main-group gases, the bare electronic energies were off by a mean 2% (0.16 eV) in r²SCAN+rVV10, 8% in RPBE, 5% in rev-vdW-DF2 and 2% in HSE06. Against four of tungsten's fluorides, which also lack spin–orbit coupling, r²SCAN+rVV10 overbound by a mean 7% (0.9 eV). Removal energies haven't been checked against measurements, and aren't etch rates. They can jump by several eV between coverages, with how well the hole heals. Of about 1,600 whose remaining atoms another calculation also reached, a fifth were over 10% lower with the rest in its lowest known form. RPBE's removal energies can be far below the others'. In one test each on Si, TiN and HfO₂, relaxing the slabs in RPBE at its own volume raised them by 1, 5 and 19% (up to 0.65 eV), which closed under a fifth of that difference. A second search, twice as hard and from another seed, ended over 0.05 eV a cell above or below the first in 3 of 78 plain overlayers, and in 33 of 76 rebuilt layers. Those 33 differed by a median 3% of the mean reaction energy (0.04 eV), and four by over 10%. On the same structures and one k-point, VASP differed from our DFT code by a mean 0.7% in both 173 reaction energies (0.01 eV) and 100 removal energies (0.03 eV). Lower structures can still have been missed. A rebuilt layer's shift of levels depends on the structure that its search ended in, which all the methods share. In 76 such layers a second search moved it by a mean 22% (0.24 eV) in r²SCAN+rVV10, and by up to 2 eV, with a change of sign. It moved 78 plain overlayers' shifts by a mean 4%, and seven of those by 0.05 to 0.5 eV.", "lowest_structure_in_r²SCAN+rVV10": "Back bonds broken in the cell: 8 (4 of them to the starting surface's bridging OH, NHₓ or F). Added atoms that lie beneath a neighbour, other than H on N, O or a halogen: 0. Atoms other than H, N, O, S and halogens that lie over 1.2 Å from the starting places that they best match: 2 Ga (up to 2.9 Å; 2 lifted by over 1.5 Å, and at most 2.7). Still whole: 0 of the 8 HF. Formed, and still on the surface: 2 NH₃ (2 bonded to an atom of the surface).", "reaction_energies_eV (negative is downhill)": [{"reaction": "HF(g) → HF(surface, split or whole)", "mean_from_the_starting_surface": {"r²SCAN+rVV10": -1.03, "RPBE": -0.6, "rev-vdW-DF2": -0.85, "HSE06": -0.8}, "methods_on_its_sign": "they agree", "mean_from_6_to_8_in_the_cell": {"r²SCAN+rVV10": -1.18, "RPBE": -0.76, "rev-vdW-DF2": -0.96, "HSE06": -0.95}}], "taking_off_an_atom": {"about": "The energy to take one atom of the surface into the gas, alone or with ligands from within 5 Å. PET-MAD-S ranked up to 12 unlike atoms that have enough within that reach, mostly with only their own and the nearest others, and DFT relaxed what the easiest of those left behind. That had no further search, so each value is an upper bound on its reaction's energy in this cell. A lone atom was taken from a modified site. Bonds and moves are net changes, since a like atom can drop into the hole. Only these products were tried.", "from_this_surface": [{"leaves_as": "GaF₃(g)", "its_unpaired_electrons_in_r²SCAN+rVV10": 0, "energy_eV": {"r²SCAN+rVV10": 2.92, "RPBE": 1.84, "rev-vdW-DF2": 2.52, "HSE06": 2.37}, "methods_on_the_sign": "they agree", "bonds_cut": {"Ga–F": 1, "Ga–N": 1}, "its_ligands": "It had 3 of its 3 ligands already.", "atoms_tried": 1, "largest_move_of_the_rest_Å": 3.32}, {"leaves_as": "NH₃(g)", "its_unpaired_electrons_in_r²SCAN+rVV10": 0, "energy_eV": {"r²SCAN+rVV10": 1.84, "RPBE": 1.51, "rev-vdW-DF2": 1.79, "HSE06": 1.71}, "methods_on_the_sign": "they agree", "bonds_cut": {"Ga–N": 1}, "net_bonds_gained_by_the_rest": {"Ga–F": 1}, "its_ligands": "It had 3 of its 3 ligands already.", "atoms_tried": 3, "largest_move_of_the_rest_Å": 2.0}]}, "the_modified_layer": {"about": "All in r²SCAN+rVV10, as means over each group. For the surface's own atoms, two numbers are the values before and after the modification. Bonds are judged by distance. A back bond joins two of the starting surface's atoms, other than H and terminal groups, and counts as broken once it's 25% longer or another atom has gone into it. ICOHP (more negative for a stronger covalent bond, and not a bond energy) and the bond order ICOBI come from our DFT code's own, still provisional projection, and compare only between bonds of the same elements. Bader's charges are left out where their basins are in doubt. Löwdin's depend on the projection, and show only trends. The starting surface already has atoms like the added ones, so which count as added, here and in the structure, goes only by matching their places, and differs from the net change. That also counts any contact that has only slipped across our limit for a bond, with hardly a move.", "added_atoms": [{"atoms": "4 F, bonded to 1 Ga", "height_over_those_Å": 0.52, "Bader_charge_e": -0.76, "Löwdin_charge_e": -0.53, "F–Ga": {"length_Å": 1.776, "ICOHP_eV": -6.63, "ICOBI": 0.62}}, {"atoms": "4 F, bonded to 2 Ga", "height_over_those_Å": 1.0, "Bader_charge_e": -0.77, "Löwdin_charge_e": -0.45, "F–Ga": {"length_Å": 1.943, "range_Å": [1.9, 1.99], "ICOHP_eV": -4.37, "ICOBI": 0.38}}, {"atoms": "8 H, bonded to 1 N", "height_over_those_Å": 0.41, "Bader_charge_e": 0.44, "Löwdin_charge_e": 0.34, "H–N": {"length_Å": 1.023, "ICOHP_eV": -9.06, "ICOBI": 0.82}}], "net_change_in_the_count_of_F_atoms, by_their_bonds_to_atoms_other_than_H": {"F with 1": 2, "F with 2": 6}, "lowest_and_highest_added_atom_over_the_starting_top_Å": [-1.96, 2.95], "mean_distance_to_the_nearest_like_added_atom_Å": {"H": 1.8, "F": 3.59}, "the_surface's_atoms": [{"atoms": "8 Ga, bonded to 1 F of the added atoms", "rise_Å": 0.07, "Bader_charge_e": [1.75, 1.83], "change_of_Löwdin_charge_e": 0.07, "back_bonds_an_atom": {"before": 3.5, "kept": 3.0, "broken": 0.5}, "kept_back_bonds": {"to": "N", "length_Å": [1.939, 1.941], "ICOHP_eV": [-5.63, -5.58], "ICOBI": [0.657, 0.643]}}, {"atoms": "2 lifted Ga, bonded to 2 F of the added atoms", "rise_Å": 2.7, "Bader_charge_e": [1.8, 2.1], "change_of_Löwdin_charge_e": 0.32, "back_bonds_an_atom": {"before": 3.0, "kept": 1.0, "broken": 2.0}, "kept_back_bonds": {"to": "N", "length_Å": [1.939, 2.018], "ICOHP_eV": [-5.68, -4.4], "ICOBI": [0.65, 0.499]}}, {"atoms": "4 N, bonded to 1 H of the added atoms", "rise_Å": -0.04, "Bader_charge_e": [-1.67, -1.53], "change_of_Löwdin_charge_e": 0.03, "back_bonds_an_atom": {"before": 4.0, "kept": 3.0, "broken": 1.0}, "kept_back_bonds": {"to": "Ga", "length_Å": [1.934, 1.949], "ICOHP_eV": [-5.76, -5.59], "ICOBI": [0.67, 0.637]}}, {"atoms": "2 lifted N, bonded to 2 H of the added atoms", "rise_Å": 3.58, "Bader_charge_e": [-1.51, -1.18], "change_of_Löwdin_charge_e": 0.12, "back_bonds_an_atom": {"before": 3.0, "kept": 1.0, "broken": 2.0}, "kept_back_bonds": {"to": "Ga", "length_Å": [1.939, 2.018], "ICOHP_eV": [-5.68, -4.4], "ICOBI": [0.65, 0.499]}}], "broken_back_bonds_in_the_cell": 8}, "levels_eV": {"about": "The edges are the highest filled and lowest empty levels on the mesh, from the vacuum over the top face. The whole slab's are often states of its untreated back, so the upper half's take only levels with a third or more of their weight above about the starting slab's middle, and can jump by 1 eV or more as a level crosses that share. They are a thin slab's, which may be surface states, and aren't the bulk's ionisation energy or electron affinity.", "edges": {"r²SCAN+rVV10": {"before": {"whole_slab": [-8.07, -5.13], "upper_half": [-8.07, -5.13]}, "after": {"whole_slab": [-6.92, -3.92], "upper_half": [-6.92, -3.92]}}, "HSE06": {"before": {"whole_slab": [-8.68, -4.83], "upper_half": [-8.68, -4.83]}, "after": {"whole_slab": [-7.53, -3.61], "upper_half": [-7.53, -3.61]}}}, "rise_of_the_vacuum_level_over_the_held_atoms'_potential": {"r²SCAN+rVV10": -1.18, "RPBE": -1.13, "rev-vdW-DF2": -1.15, "HSE06": -1.18}}, "other_structures": {"others_that_r²SCAN+rVV10_relaxed_to_within_0.01_to_0.2_eV_a_cell": 0, "some_with_other_sites_or_bonds (which needn't be the next lowest)": [{"r²SCAN+rVV10_energy_above_this_one_eV_a_cell": 1.22, "added_atoms": "6 H bonded to 1 N; 4 F bonded to 1 Ga; 2 H bonded to 1 F; 1 F bonded to 1 Ga and 1 H; 1 F bonded to 1 H; 1 F bonded to 2 Ga; 1 F bonded to 2 Ga, with at least one of those over 0.6 Å above it. Broken bonds of the surface's own: 6."}, {"r²SCAN+rVV10_energy_above_this_one_eV_a_cell": 1.62, "added_atoms": "6 H bonded to 1 N; 4 F bonded to 1 Ga and 1 H; 2 F bonded to 1 Ga; 2 F bonded to 2 Ga; 2 H bonded to 2 F. Broken bonds of the surface's own: 6."}, {"r²SCAN+rVV10_energy_above_this_one_eV_a_cell": 3.29, "added_atoms": "8 F bonded to 1 H; 8 H bonded to 1 F. Broken bonds of the surface's own: 0."}]}, "structure": {"about": "Relaxed in r²SCAN+rVV10, in Cartesian Å, and without its 72 deepest atoms.", "cell": [[10.845, 0.0, 0.0], [-4.937, 9.095, 0.0], [0.0, 0.0, 32.0]], "added": ["H 4.93 5.69 17.28", "H 8.97 2.01 17.28", "F 7.49 4.90 16.28", "F 3.30 8.52 16.28", "H 4.39 5.27 15.78", "H 9.61 2.23 15.78", "F 5.99 1.64 15.63", "F -3.99 7.99 15.63", "F 1.36 4.15 14.23", "F -1.01 8.53 14.23", "F 7.19 3.42 12.52", "F 4.71 7.96 12.52", "H 9.23 1.68 12.41", "H 5.05 5.30 12.41", "H 7.52 0.75 12.38", "H 6.76 6.23 12.38"], "others": ["N 4.87 6.00 16.32", "N 8.74 2.22 16.32", "H 4.32 6.87 16.29", "H 8.32 3.15 16.28", "Ga 7.56 0.84 15.44", "Ga 6.67 6.25 15.44", "F 3.93 4.01 14.36", "F 0.08 1.92 14.36", "F 1.57 8.53 14.32", "F -2.42 6.36 14.32", "F 8.26 1.30 13.82", "F 5.90 5.91 13.82", "H 4.41 2.03 13.73", "H 1.48 0.44 13.73", "H 1.89 6.59 13.67", "H -0.97 5.03 13.67", "Ga 2.87 4.46 12.97", "Ga 0.28 3.06 12.97", "Ga 0.40 9.01 12.94", "Ga -2.18 7.60 12.94", "N 4.55 1.68 12.77", "N 1.70 0.13 12.77", "N 2.09 6.23 12.73", "N -0.78 4.68 12.73", "Ga 2.81 1.49 11.90", "Ga 0.34 6.03 11.86", "N 1.89 3.17 11.86", "N -0.57 7.71 11.84", "Ga 5.46 3.03 11.81", "Ga 0.07 0.10 11.80", "N -0.80 1.78 11.79", "N 4.53 4.68 11.79", "Ga -2.41 4.65 11.78", "Ga 3.00 7.58 11.77", "N 6.98 0.13 11.77", "N -3.26 6.34 11.77", "N 3.11 0.94 10.05", "Ga 1.58 3.76 10.04", "Ga -0.90 8.31 10.03", "N 0.64 5.48 10.03", "N 5.88 2.48 10.01", "N -4.64 8.55 10.01", "N 8.67 3.99 10.00", "N 3.42 7.03 10.00", "Ga -1.23 2.29 9.99", "Ga 4.33 5.31 9.99", "Ga 6.80 0.77 9.98", "Ga -3.70 6.85 9.98"]}, "run_times": ["r²SCAN+rVV10 relaxation of the starting surface in our DFT code, with other functionals' single points (120 atoms): 1,355 s on 16 vCPUs (Intel Xeon).", "r²SCAN+rVV10 relaxations of a gas in our DFT code, with other functionals' single points, 3 runs (2 to 4 atoms): 56 to 1,851 s each on 8 vCPUs (AMD EPYC, Intel Xeon).", "relaxations with the treatment undone, on the learned potential PET-MAD-S (1.6): 26 s on 16 vCPUs (AMD EPYC 9755).", "HSE06 single points in our DFT code, from r²SCAN+rVV10's states, 2 runs (120 to 136 atoms): 38 to 94 s each on one H100.", "basin hopping on the learned potentials PET-MAD-XS and PET-MAD-S (1.6), 4 runs (136 atoms): 2,602 to 5,412 s each on 16 vCPUs (AMD EPYC, Intel Xeon).", "random changes to structures, with no calculation: 8 s on 4 vCPUs (AMD EPYC).", "relaxations with a learned potential, and not DFT, 4 runs (136 atoms): 2 to 31 s each on one shared H100.", "r²SCAN+rVV10 relaxations of a coverage's candidates in our DFT code, with other functionals' single points, 2 runs (136 atoms): 973 to 2,913 s each on 16 vCPUs (AMD EPYC, AMD EPYC 9755).", "r²SCAN+rVV10 relaxations of the surfaces that products leave behind, in our DFT code, with other functionals' single points (132 atoms): 1,569 s on 16 vCPUs (Intel Xeon 6975P-C)."]}